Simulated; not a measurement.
{"formula": "KPbGaF6", "space_group": "P312", "property": "refractive index and optical absorption", "method": {"name": "r²SCAN with spin–orbit coupling, by independent particles, with the shift that would give HSE06's gap without the coupling, and without excitons, local fields or phonons", "program": "dft", "known_error": "In our tests it missed 15 measured gaps of compounds of Tl, Pb or Bi by 0.4 eV on average, mostly too low, and eight refractive indices were 4% too high."}, "notes": ["Each transition is smeared by 0.1 eV, which limits how well an onset is placed.", "In our tests on five halides of Tl or Pb, HSE06's gap with the coupling was 0.4 to 1.0 eV narrower than the measured one.", "The remaining notes are on the crystal's structure and ground state.", "Without spin–orbit coupling, the gap in r²SCAN of a halide of Tl or Pb is typically about 10% too narrow.", "With spin–orbit coupling a gap in r²SCAN is usually too narrow, so it needn't be nearer the real one than the gap without."], "values": {"refractive_index_at_long_wavelengths": 1.52, "electronic_permittivity": 2.32, "refractive_index_at_589_nm": 1.54, "refractive_index_at_589_nm_by_polarisation": {"across c": 1.55, "along c": 1.51}, "birefringence_at_long_wavelengths": 0.044, "birefringence_at_589_nm": 0.045, "abbe_number": 41, "onset_of_direct_absorption_at_1_per_μm_eV": 5.69, "onset_above_band_gap_eV": 0.29, "onset_of_direct_absorption_at_10_per_μm_eV": 5.69, "direct_absorption_at_589_nm_per_μm": 0, "efficiency_of_an_ideal_solar_cell_0.5_μm_thick_by_direct_absorption_percent": 0.0}, "structure": {"cell": {"a": 5.933, "c": 5.23}, "sites": [["K", "1a", 0, 0, 0], ["Pb", "1d", "1/3", "2/3", 0.5], ["Ga", "1f", "2/3", "1/3", 0.5], ["F", "6l", 0.403, 0.0665, 0.7055]], "relaxed_in": "r²SCAN", "starting_structure": "a calculated one from the Alexandria database"}, "ground_state": {"method": "r²SCAN", "program": "dft", "energy_above_hull_meV_per_atom": 65, "magnetic_order": "none"}, "notes_on_the_results": {"notes": ["Every transition is moved up by 0.97 eV, which without the coupling would make the least direct gap 6.00 eV, as in HSE06. The coupling narrows r²SCAN's least direct gap by 0.31 eV, to 4.72 eV, which the shift makes 5.69 eV. It narrows r²SCAN's band gap by 0.31 eV, and the same change turns the 5.71 eV in HSE06 into 5.40 eV.", "All polarisations reach 1 per μm together, at 5.69 eV.", "Up to 13 eV, the mean ε₂, smoothed by 0.1 eV, has peaks of 1.5 at 5.9 eV, 3.3 at 7.5 eV and 1.9 at 9.5 eV.", "Without the coupling, by the same functional and shift, absorption would reach 1 per μm at 6.00 eV, which is 0.29 eV above its band gap of 5.71 eV; the spread between polarisations would be 0.83 eV; the index at 589 nm would be 1.53; the Abbe number would be 46.3; a film's efficiency would be 0.0%."]}, "run_times": {"this_property": ["r²SCAN single point (9 atoms, 80 k-points): 7 s on 4 vCPUs (Intel Xeon).", "HSE06 single point with band energies (9 atoms, 4×4×4 k-mesh, bands at 1 k-point): 13 s on 16 vCPUs (Intel Xeon).", "r²SCAN+SOC single point with band energies (9 atoms, 80 k-points, with a search for the band edges over many further k-points): 4 s on 16 vCPUs (AMD EPYC).", "r²SCAN+SOC single point with independent-particle optics (9 atoms, 96 k-points, 12,000-point k-mesh for the optics, 144 bands): 7.0 min on 16 vCPUs (Intel Xeon).", "r²SCAN single point with independent-particle optics (9 atoms, 96 k-points, 12,000-point k-mesh for the optics, 72 bands): 2.2 min on 16 vCPUs (Intel Xeon).", "r²SCAN single point with independent-particle optics (9 atoms, 150 k-points, 72 bands, k·p interpolation between the k-points): 31 s on 4 vCPUs (Intel Xeon).", "Together these used 2.6 vCPU-hours."]}}